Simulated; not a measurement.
{"material": "amorphous SiO₂/largely crystalline HfO₂ with an oxide layer of 75% Rb and 25% Ga", "family": "dipole layers between amorphous silica and largely crystalline hafnia", "design": {"dopant": "Ga", "codopant": "Rb", "share": 75}, "added_cations_1e14_per_cm2": {"Ga": 1.81, "Rb": 5.44}, "method": "Learned potentials made this structure. NEP89 quenched the two films, and PET-MAD relaxed them, and then, with every mass set to 25 u, melted the middle of the stack at 5000 K, held it at 3200 K for 4.5 ps, cooled it to 1400 K in 9 ps and then to 100 K, and relaxed it. r²SCAN at 500 eV (PAW, Γ point, dipole correction) then relaxed it for up to 12 steps, towards 0.12 eV/Å. Atoms tagged 0 stayed where the potentials put them, and those tagged 2 moved as one body. The undoped stacks' and crystalline oxides' values were calculated beforehand in the DFT code, with the same PAW files. A threshold shift is the vacuum step of a blank, which is the same stack with a layer of HfO₂, less this stack's.", "check_against_measurements": "This method missed its check: for six elements, differences between mean shifts were 0.32 V off, where 0.25 was allowed and predicting no change gives 0.44. That supports a large change's direction, and not its size. The other quantities are unchecked. No measured shift was compared for Ga. No measured shift was compared for Rb.", "limits": "There is no silicon channel, gate metal or fixed charge, and the layer was put at the interface by hand. The potentials have no explicit long-range electrostatics. PET-MAD's energies favour large dipoles more than r²SCAN's do, so it probably exaggerates differences between layers. The slab's free faces can set its gap. The melt's height is fixed by an assumed volume for each oxide, which the added thickness mostly repeats.", "note": "This is one small glass. Its step scatters from glass to glass by 0.6 to 1.2 V, depending on the layer, so only the mean of many is a prediction. A state's shares are as the DFT code divides it among the atoms, and another division would give other shares.", "zero_of_the_shifts": "The blank only adds HfO₂ to HfO₂, which should shift nothing, yet its vacuum step lies 0.26 ± 0.05 V from that of the stack with no layer, for an unknown cause. So the zero of these shifts is unsure by about that much, and those from the blank were mostly more negative than the measured ones.", "threshold_shift_of_all_cells_V": {"mean": -1.394, "standard_error": 0.114, "cells": 125, "mean_from_the_stack_with_no_layer": -1.127}, "r2SCAN": {"vacuum_step_hafnia_less_silica_eV": 0.456, "slab_gap_eV": 3.796, "highest_filled_state_shares": {"Si": 0.0, "O": 0.95, "Hf": 0.05, "Rb": 0.0, "Ga": 0.0}, "lowest_empty_state_shares": {"Si": 0.27, "O": 0.66, "Hf": 0.01, "Rb": 0.05, "Ga": 0.01}, "threshold_shift_V": -2.431, "largest_force_left_eV_per_angstrom": 0.055, "dopants": {"Ga": {"effective_coordination_number": 3.96, "oxygen_bond_angstrom": 1.867, "share_of_its_oxygens_on_Si": 0.43, "share_of_its_oxygens_on_Hf": 0.57}, "Rb": {"effective_coordination_number": 6.24, "oxygen_bond_angstrom": 2.9, "share_of_its_oxygens_on_Si": 0.71, "share_of_its_oxygens_on_Hf": 0.29}}, "Si_O_Si_bridges": 45, "oxygens_on_one_Si": 6, "O_O_bonds": 0}, "structure_from_the_learned_potentials": {"cell_angstrom": [10.5, 10.5, 29.0], "elements": "Si Si O O O Si O Si Si O O Si O O Si O O O O O O Si O O Si Si Si Si O O O Si O O O O Si O Si O O O O O Si O O O Si O O Si O Si O O Si O O O Si O Si O O O O O Si O Si O O O O Hf O Hf O Hf O O Hf O Hf Hf O O Hf O O O Hf O Hf O Hf O O O Hf O Hf O Hf Hf O Hf O O O O O O O O O O O O Hf O O O O Hf Hf O O Hf O O O Hf Hf Hf O Hf O O Hf O O O Rb Rb O Ga O Rb Rb O O Rb O Ga Rb O", "tags": "01101100010001111011011010111101100111011111110010010011101000001100010021211111222212222112121221111122111221211121212122121212122221222111221111111111111111", "positions_angstrom": [[5.265, 9.789, 6.13], [7.51, 5.775, 9.117], [1.106, 5.711, 13.532], [4.364, 3.748, 6.534], [8.633, 5.403, 10.254], [1.099, 4.335, 12.668], [2.082, 4.79, 7.185], [4.171, 7.804, 8.143], [0.012, 1.104, 6.857], [3.198, 9.594, 11.819], [4.382, 6.175, 7.862], [0.307, 8.926, 5.865], [2.952, 1.602, 7.34], [8.726, 1.4, 12.961], [9.111, 8.091, 11.426], [7.737, 3.8, 12.956], [5.945, 5.468, 12.073], [5.263, 8.869, 7.507], [9.366, 3.084, 10.988], [9.032, 9.462, 12.291], [6.665, 4.502, 8.655], [3.647, 8.156, 11.303], [1.757, 2.92, 9.081], [0.81, 10.486, 5.968], [8.899, 10.417, 13.632], [8.231, 9.89, 6.102], [1.208, 7.176, 12.812], [6.337, 6.883, 11.453], [2.538, 3.69, 12.826], [1.129, 0.938, 11.887], [0.596, 0.721, 8.355], [6.258, 3.888, 12.243], [10.362, 3.485, 13.349], [3.448, 6.298, 5.494], [4.139, 8.991, 5.204], [7.777, 7.356, 11.998], [2.58, 0.596, 11.478], [7.828, 2.018, 8.96], [2.056, 1.378, 8.673], [3.406, 2.097, 14.78], [9.125, 8.296, 9.773], [1.2, 8.206, 13.996], [6.473, 6.826, 9.833], [5.151, 3.374, 13.272], [9.928, 4.412, 10.223], [3.791, 1.502, 12.128], [1.498, 8.148, 5.074], [10.365, 4.466, 8.661], [9.049, 2.912, 12.574], [6.758, 9.815, 5.443], [2.825, 8.132, 7.285], [6.639, 2.963, 9.218], [8.307, 6.558, 7.954], [2.994, 7.885, 5.677], [3.852, 8.09, 9.693], [2.853, 0.595, 9.816], [3.691, 2.615, 13.336], [8.932, 0.849, 6.494], [10.475, 7.343, 11.772], [9.318, 9.075, 5.176], [3.603, 5.219, 6.755], [0.397, 2.699, 6.746], [4.455, 2.186, 7.141], [5.073, 0.924, 6.304], [6.241, 3.096, 10.842], [0.706, 4.779, 11.151], [5.297, 2.321, 8.54], [10.45, 8.149, 7.283], [1.056, 3.74, 7.855], [5.171, 7.929, 11.869], [9.045, 8.014, 8.113], [8.076, 9.159, 7.535], [2.14, 5.637, 23.866], [2.142, 9.801, 20.217], [9.136, 5.637, 23.863], [9.227, 8.471, 18.568], [7.555, 10.089, 14.477], [3.867, 5.965, 19.746], [2.159, 7.049, 19.984], [7.404, 0.629, 19.717], [9.129, 2.827, 23.922], [2.134, 0.386, 23.872], [0.387, 1.678, 23.5], [0.391, 0.425, 21.917], [9.136, 3.275, 18.705], [9.142, 9.516, 22.403], [9.14, 0.388, 23.874], [0.386, 3.151, 22.114], [3.888, 6.926, 23.498], [3.851, 4.573, 18.248], [5.6, 7.016, 19.943], [5.637, 8.076, 23.926], [7.389, 5.982, 19.775], [5.633, 0.386, 23.859], [2.116, 8.59, 18.446], [7.395, 0.419, 21.916], [2.138, 4.264, 22.395], [9.132, 4.507, 20.261], [2.142, 4.516, 20.265], [2.141, 1.806, 20.088], [5.628, 3.246, 18.69], [5.738, 9.762, 20.118], [9.133, 4.262, 22.397], [7.374, 5.673, 21.916], [0.424, 5.956, 19.766], [3.899, 0.641, 19.772], [0.391, 2.12, 18.249], [5.631, 4.266, 22.399], [2.14, 2.829, 23.923], [0.404, 7.314, 18.235], [2.138, 8.079, 23.924], [9.2, 8.414, 16.341], [5.661, 1.783, 20.062], [3.888, 2.121, 18.28], [7.392, 8.397, 22.114], [9.124, 1.8, 20.067], [5.633, 5.634, 23.877], [9.069, 9.766, 20.233], [3.876, 0.417, 21.911], [5.636, 4.498, 20.244], [5.638, 9.508, 22.395], [5.63, 2.827, 23.923], [3.899, 9.833, 18.264], [3.889, 8.393, 22.106], [9.176, 7.017, 20.059], [3.883, 1.677, 23.492], [2.151, 3.257, 18.718], [3.885, 3.141, 22.098], [7.408, 4.621, 18.244], [7.387, 6.926, 23.5], [0.391, 8.397, 22.104], [0.392, 5.674, 21.911], [7.38, 3.147, 22.104], [0.386, 0.673, 19.805], [0.39, 6.93, 23.494], [2.139, 9.515, 22.397], [3.892, 5.67, 21.914], [5.544, 8.464, 18.389], [7.381, 2.163, 18.239], [5.957, 8.525, 16.383], [7.383, 1.68, 23.494], [9.143, 8.076, 23.926], [3.853, 7.319, 18.124], [7.616, 9.971, 18.001], [0.926, 1.964, 15.477], [4.006, 9.923, 14.915], [7.434, 7.411, 18.309], [0.349, 8.905, 15.503], [1.876, 8.837, 16.46], [2.901, 6.091, 15.804], [5.826, 0.102, 10.328], [2.595, 7.107, 11.925], [0.408, 4.554, 18.265], [7.555, 6.028, 15.704], [0.333, 9.852, 18.346], [7.557, 9.366, 16.162], [9.44, 0.564, 10.248], [10.159, 10.373, 14.614]]}, "structure_after_r2SCAN": {"cell_angstrom": [10.5, 10.5, 29.0], "elements": "Si Si O O O Si O Si Si O O Si O O Si O O O O O O Si O O Si Si Si Si O O O Si O O O O Si O Si O O O O O Si O O O Si O O Si O Si O O Si O O O Si O Si O O O O O Si O Si O O O O Hf O Hf O Hf O O Hf O Hf Hf O O Hf O O O Hf O Hf O Hf O O O Hf O Hf O Hf Hf O Hf O O O O O O O O O O O O Hf O O O O Hf Hf O O Hf O O O Hf Hf Hf O Hf O O Hf O O O Rb Rb O Ga O Rb Rb O O Rb O Ga Rb O", "tags": "01101100010001111011011010111101100111011111110010010011101000001100010021211111222212222112121221111122111221211121212122121212122221222111221111111111111111", "positions_angstrom": [[5.265, 9.789, 6.13], [7.541, 5.753, 9.128], [1.236, 5.732, 13.461], [4.364, 3.748, 6.534], [8.653, 5.346, 10.264], [1.15, 4.324, 12.671], [2.082, 4.79, 7.185], [4.171, 7.804, 8.143], [0.012, 1.104, 6.857], [3.301, 9.583, 11.787], [4.382, 6.175, 7.862], [0.307, 8.926, 5.865], [2.952, 1.602, 7.34], [8.989, 1.296, 13.074], [9.246, 8.055, 11.393], [7.749, 3.586, 12.984], [6.139, 5.454, 12.148], [5.263, 8.869, 7.507], [9.395, 3.028, 11.007], [9.356, 9.404, 12.266], [6.665, 4.502, 8.655], [3.743, 8.141, 11.29], [1.764, 2.918, 9.075], [0.81, 10.486, 5.968], [9.17, 10.258, 13.675], [8.231, 9.89, 6.102], [1.313, 7.144, 12.646], [6.445, 6.876, 11.492], [2.535, 3.588, 12.916], [1.213, 0.942, 11.864], [0.596, 0.721, 8.355], [6.314, 3.847, 12.245], [10.351, 3.573, 13.352], [3.448, 6.298, 5.494], [4.139, 8.991, 5.204], [7.875, 7.415, 11.984], [2.653, 0.564, 11.438], [7.838, 2.028, 8.93], [2.056, 1.378, 8.673], [3.566, 1.89, 14.694], [9.164, 8.304, 9.748], [1.296, 8.349, 13.623], [6.522, 6.796, 9.87], [5.143, 3.406, 13.236], [9.955, 4.362, 10.236], [3.87, 1.523, 11.993], [1.498, 8.148, 5.074], [10.365, 4.466, 8.661], [9.125, 2.812, 12.598], [6.758, 9.815, 5.443], [2.825, 8.132, 7.285], [6.644, 2.965, 9.208], [8.307, 6.558, 7.954], [2.994, 7.885, 5.677], [3.956, 8.134, 9.682], [2.868, 0.557, 9.771], [3.758, 2.523, 13.286], [8.932, 0.849, 6.494], [10.553, 7.167, 11.604], [9.318, 9.075, 5.176], [3.603, 5.219, 6.755], [0.397, 2.699, 6.746], [4.455, 2.186, 7.141], [5.073, 0.924, 6.304], [6.268, 3.101, 10.826], [0.779, 4.667, 11.123], [5.297, 2.321, 8.54], [10.45, 8.149, 7.283], [1.056, 3.74, 7.855], [5.243, 7.883, 11.895], [9.045, 8.014, 8.113], [8.076, 9.159, 7.535], [2.601, 4.839, 23.44], [2.568, 9.004, 19.764], [9.597, 4.839, 23.436], [9.65, 7.687, 18.184], [7.783, 9.82, 14.377], [4.324, 5.166, 19.323], [2.604, 6.245, 19.553], [7.844, -0.134, 19.344], [9.59, 2.03, 23.496], [2.596, -0.411, 23.446], [0.848, 0.881, 23.074], [0.852, -0.373, 21.49], [9.594, 2.465, 18.306], [9.603, 8.718, 21.976], [9.602, -0.41, 23.447], [0.847, 2.353, 21.687], [4.349, 6.129, 23.072], [4.344, 3.771, 17.835], [6.06, 6.229, 19.531], [6.098, 7.279, 23.499], [7.844, 5.174, 19.361], [6.094, -0.412, 23.432], [2.577, 7.773, 18.034], [7.857, -0.378, 21.49], [2.6, 3.466, 21.968], [9.589, 3.719, 19.836], [2.603, 3.719, 19.82], [2.615, 1.016, 19.644], [6.096, 2.46, 18.266], [6.171, 8.977, 19.739], [9.594, 3.464, 21.97], [7.835, 4.875, 21.49], [0.867, 5.156, 19.336], [4.362, -0.144, 19.357], [0.855, 1.324, 17.841], [6.092, 3.469, 21.972], [2.601, 2.031, 23.496], [0.822, 6.546, 17.826], [2.599, 7.281, 23.498], [9.57, 7.818, 15.951], [6.11, 1.012, 19.653], [4.372, 1.3, 17.832], [7.853, 7.599, 21.687], [9.59, 1.009, 19.665], [6.094, 4.837, 23.45], [9.543, 8.982, 19.808], [4.337, -0.38, 21.484], [6.11, 3.714, 19.817], [6.1, 8.71, 21.969], [6.091, 2.029, 23.496], [4.369, 9.04, 17.859], [4.35, 7.596, 21.679], [9.621, 6.226, 19.654], [4.344, 0.88, 23.066], [2.633, 2.46, 18.274], [4.346, 2.343, 21.671], [7.874, 3.812, 17.821], [7.848, 6.128, 23.074], [0.852, 7.599, 21.677], [0.853, 4.876, 21.485], [7.841, 2.349, 21.677], [0.85, -0.123, 19.365], [0.852, 6.133, 23.068], [2.6, 8.717, 21.97], [4.353, 4.872, 21.488], [6.02, 7.681, 18.022], [7.848, 1.349, 17.83], [6.353, 7.749, 15.968], [7.844, 0.883, 23.068], [9.604, 7.279, 23.499], [4.308, 6.533, 17.718], [7.92, 9.152, 17.685], [1.03, 1.918, 15.161], [4.441, 9.82, 15.122], [7.893, 6.594, 17.882], [0.712, 8.595, 15.386], [2.332, 8.091, 16.048], [3.927, 5.766, 15.131], [5.869, 0.03, 10.202], [2.693, 7.027, 11.752], [0.843, 3.756, 17.829], [8.348, 5.331, 15.424], [0.748, 9.09, 17.852], [7.897, 8.707, 15.833], [9.436, 0.543, 10.247], [10.347, 10.175, 14.751]]}, "run_times": ["melt and quench of 2 cells with the learned potential PET-MAD, 64 runs (158 atoms): 2,617 to 5,335 s each on 4 vCPUs (AMD EPYC, Intel Xeon).", "r²SCAN relaxation, 125 runs (158 atoms): 124 to 1,173 s each on 16 vCPUs (AMD EPYC, Intel Xeon).", "HSE06 single point, 4 runs (158 atoms): 615 to 832 s each on 16 vCPUs (Intel Xeon)."]}